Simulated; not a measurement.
{"formula": "RhV3O9", "space_group": "C2/c", "property": "Seebeck coefficient against doping and temperature", "of": {"carriers": "holes"}, "method": {"name": "Boltzmann equation at a constant relaxation time, on HSE06's bands with spin–orbit coupling, as our own script fitted them to its levels and r²SCAN's", "program": "The DFT code and BoltzTraP2 26.3.1", "known_error": "In our tests on 16 doped crystals with gaps under 1 eV in r²SCAN, it missed 66 measured coefficients by 20 μV/K in the median, and nine in ten by under 70. Our checks add no k-points between the lines that a note describes, so a value can occasionally be off by several times what they show, above all where many bands cross near an edge, as in a supercell."}, "notes": ["Each mass is that of one parabolic band with as many holes and the same conductivity or Seebeck coefficient.", "The values without an axis are for grains of all orientations side by side. In so low a symmetry the axes are the conductivity's principal ones, which are found anew at each doping and temperature.", "While one sign of carrier conducts, the coefficient depends on how the relaxation time changes with energy, and not on its length. The second set of values has scattering in proportion to the density of states, which in doped crystals missed measurements by more, nearly always falling short, and sometimes had the wrong sign.", "The highest power factor is sought among the dopings of 10¹⁷ to 10²¹ per cm³ that give the coefficient the carriers' own sign, and leave the Fermi level within 0.5 eV of the gap.", "Doping only moves the Fermi level in the static crystal's bands, which is crude at 10²¹ per cm³. Phonon drag and polarons are left out, and whether the crystal can be so doped or so heated isn't calculated."], "caution": "The crystal's structure or ground state is in some doubt; see the notes after the results.", "structure": {"cell": {"a": 13.935, "b": 6.967, "c": 9.969, "beta": 125.88}, "sites": [["Rh", "4c", 0.25, 0.25, 0], ["V", "4e", 0, 0.4777, 0.25], ["V", "8f", 0.1231, 0.101, 0.1824], ["O", "4a", 0, 0, 0], ["O", "8f", 0.075, 0.3292, 0.1974], ["O", "8f", 0.1002, 0.3889, 0.9119], ["O", "8f", 0.1611, 0.0361, 0.8431], ["O", "8f", 0.2353, 0.1239, 0.1666]], "relaxed_in": "r²SCAN", "starting_structure": "a calculated one from the Alexandria database"}, "values": {"net_doping_per_cm3": [1e+18, 1e+19, 1e+20, 1e+21], "seebeck_coefficient_microvolt_per_K": {"300 K": [717, 519, 321, 124], "600 K": [752, 554, 354, 149], "900 K": [771, 572, 374, 170]}, "seebeck_coefficient_with_scattering_by_density_of_states_microvolt_per_K": {"300 K": [696, 498, 303, 130], "600 K": [760, 561, 363, 164], "900 K": [778, 580, 381, 178]}, "seebeck_coefficient_by_axis_microvolt_per_K": {"best conducting": {"300 K": [723, 525, 327, 127], "600 K": [750, 552, 352, 144], "900 K": [763, 564, 365, 158]}, "second": {"300 K": [683, 485, 287, 95], "600 K": [741, 543, 344, 182], "900 K": [812, 613, 415, 218]}, "third": {"300 K": [717, 519, 322, 133], "600 K": [777, 578, 380, 148], "900 K": [779, 581, 382, 186]}}, "conductivity_over_relaxation_time_1e18_per_ohm_m_s": {"300 K": [0.0076, 0.076, 0.75, 6.6], "600 K": [0.0056, 0.056, 0.55, 4.9], "900 K": [0.0043, 0.043, 0.42, 3.8]}, "conductivity_over_relaxation_time_by_axis_1e18_per_ohm_m_s": {"best conducting": {"300 K": [0.017, 0.17, 1.7, 16], "600 K": [0.013, 0.13, 1.3, 12], "900 K": [0.0098, 0.098, 0.96, 8.5]}, "second": {"300 K": [0.0031, 0.031, 0.3, 2.1], "600 K": [0.0019, 0.019, 0.19, 1.7], "900 K": [0.0016, 0.016, 0.16, 1.5]}, "third": {"300 K": [0.0022, 0.022, 0.22, 1.9], "600 K": [0.0018, 0.018, 0.18, 1.6], "900 K": [0.0014, 0.014, 0.14, 1.3]}}, "fermi_level_below_the_valence_band_top_eV": {"300 K": [-0.16, -0.1, -0.04, 0.04], "600 K": [-0.37, -0.25, -0.13, 0.01], "900 K": [-0.59, -0.41, -0.23, -0.03]}, "conductivity_mass_in_electron_masses": {"300 K": [3.7, 3.7, 3.8, 4.3], "600 K": [5.0, 5.0, 5.1, 5.7], "900 K": [6.6, 6.6, 6.7, 7.5]}, "seebeck_mass_in_electron_masses": {"300 K": [5.7, 5.7, 5.6, 4.7], "600 K": [3.7, 3.7, 3.6, 3.0], "900 K": [2.9, 2.9, 2.8, 2.4]}, "highest_power_factor_over_relaxation_time_1e10_W_per_m_K2_s": {"300 K": 12, "600 K": 12, "900 K": 11}, "doping_at_that_power_factor_per_cm3": {"300 K": 5e+20, "600 K": 6e+20, "900 K": 7e+20}, "seebeck_coefficient_at_that_power_factor_microvolt_per_K": {"300 K": 184, "600 K": 199, "900 K": 198}, "gap_of_these_bands_eV": 2.19}, "ground_state": {"method": "r²SCAN", "program": "dft", "energy_above_hull_meV_per_atom": 5, "magnetic_order": "none"}, "notes_on_the_results": {"notes": ["The bands are r²SCAN's, corrected by a fit to HSE06's own levels at 36 k-points. Near the edges the fit misses a point that is left out of it by about 3 meV, on average.", "The bands have a gap of 2.19 eV, against a gap of 0.96 eV in r²SCAN with spin–orbit coupling.", "Within 0.3 eV of their top, the valence bands have maxima at the zone-boundary point k = (0.5, 0.5, −0.5) (2 valleys) and at Γ (one valley, 0.20 eV lower). Here k is in the reciprocal axes of the conventional cell. Valleys with a barrier of under 15 meV between them count as one. Where two bands cross, the interpolation can make the crossing look like a valley.", "The sums count the calculated bands' states within 1.2 eV of the band edges, with BoltzTraP2's limit on the Fermi function's argument (fd._FD_XMAX) set to 60. For the second set, our script finds the mean squared velocity at each energy in bins of 0.005 meV, on up to eight randomly shifted k-meshes.", "BoltzTraP2 interpolated the bands from 467 k-points that symmetry leaves distinct, and misses further points near the edges by about 1 meV. The crystal's lattice planes lie up to 8.1 Å apart, so each k-point near a band edge was put on a line of 16 across the zone, at right angles to those planes. As a check, the sums were repeated with lines of half as many, and with a Fourier series that is smoother from one line to the next, each time with other random shifts. That changes the given tables of Seebeck coefficients and conductivities by 1% or less, with a coefficient's size taken as at least 86 μV/K and at most 500.", "The remaining notes are on the crystal's structure and ground state.", "In our tests on compounds of Rh, Ir, Pd, Pt or Au with oxygen or a halogen, so narrow a gap in r²SCAN was typically 45 to 65% narrower than HSE06's, which may itself be too wide."]}, "run_times": {"this_property": ["r²SCAN+SOC single point with band energies, 6 runs (26 atoms, 60 k-points): from 14 s (bands at 6 k-points) to 92 s (bands at 63 k-points) on 16 vCPUs, summing to 5.7 min.", "Gaussian-process model of a hybrid's correction to the bands, 3 runs: 1 s each on 4 vCPUs (AMD EPYC), summing to 3 s.", "HSE06+SOC single point with band energies, 5 runs (26 atoms, 12 k-points, bands at 6 k-points, light settings): 1.8 to 2.3 min each on 32 vCPUs (Intel Xeon), summing to 11 min.", "r²SCAN+SOC single point with band energies, 4 runs (26 atoms, 60 k-points): from 2.1 min to 5.5 min (both of those: bands at 69 k-points) on 16 vCPUs (Intel Xeon), summing to 15 min.", "BoltzTraP2, band interpolation and Boltzmann transport, 3 runs (26 atoms, 13 bands): from 10 s (239 irreducible k-points) to 16 s (467 irreducible k-points) on 4 vCPUs (AMD EPYC), summing to 41 s.", "BoltzTraP2, band interpolation and search for valleys (26 atoms, 13 bands, 199 irreducible k-points): 2 s on 4 vCPUs (AMD EPYC).", "Together these used 11 vCPU-hours."]}}